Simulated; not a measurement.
{"formula": "Hf2ON2", "space_group": "P1", "property": "relaxed structure and formation energy", "method": {"name": "r²SCAN", "program": "dft", "known_error": "On compounds other than oxides and halides in our tests, it missed measured formation enthalpies by 0.06 eV per atom and volumes by 1.6% on average. Its competing phases and elements may have used any of our builds. Put on one zero, their energies agreed within 0.13 meV per atom in nine of ten, but about one magnetic run in fifty ended in another state."}, "notes": ["A learned potential took the relaxation's first steps, and DFT finished it. No distortion of lower symmetry was looked for, except any that an order of spins or orbitals brings, so the crystal may be unstable against one.", "The values with spin–orbit coupling rest on a further run, with no atom moved. All the others leave it out.", "The hull is built from a list of measured and predicted phases of these elements, in the same method. Most of those were relaxed by a learned potential and then loosely by DFT, which in a few left the potential's cell as it was.", "In our tests the cohesive energies of 22 transition metals missed by 0.4 eV per atom on average, and a compound carries its elements' errors in proportion.", "A label such as Hf1 counts that element's sites, in the structure's order.", "The formation energy is relative to hcp Hf, O₂ molecules and N₂ molecules.", "The gap in r²SCAN is typically 20 to 30% too narrow, by our tests."], "values": {"formation_energy_eV_per_atom": -2.469, "energy_above_hull_meV_per_atom": 0, "cohesive_energy_eV_per_atom": 7.5, "band_gap_eV": 2.44, "gap_is_direct": false, "least_direct_gap_eV": 2.53, "density_g_per_cm3": 10.5, "volume_Å3_per_atom": 12.69, "magnetic_order": "none", "formation_energy_with_spin_orbit_eV_per_atom": -2.465, "band_gap_with_spin_orbit_eV": 2.42, "least_direct_gap_with_spin_orbit_eV": 2.53, "dimensions_of_bonding": 3, "is_polar": true, "nearest_neighbours_Å": {"Hf–N": 2.08, "Hf–O": 2.1}, "neighbours": {"Hf1, Hf2, Hf8, Hf9, Hf10 and Hf13": "4 N at 2.08 to 2.19 Å and 2 O at 2.19 to 2.30 Å", "Hf3, Hf14 and Hf15": "5 N at 2.10 to 2.25 Å and 1 O at 2.21 to 2.32 Å", "Hf4, Hf6, Hf11 and Hf12": "4 N at 2.08 to 2.25 Å and 2 O at 2.15 to 2.23 Å", "Hf5, Hf7 and Hf16": "3 N at 2.08 to 2.19 Å and 3 O at 2.10 to 2.23 Å", "O1, O2, O3, O4, O5, O6, O7 and O8": "4 Hf at 2.10 to 2.32 Å", "N1, N2, N3, N5, N6, N9, N10, N11, N12, N13, N14 and N15": "4 Hf at 2.08 to 2.25 Å", "N4": "4 Hf at 2.12 to 2.23 Å", "N7, N8 and N16": "4 Hf at 2.09 to 2.18 Å"}, "shortest_distances_of_other_pairs_Å": {"Hf–Hf": 3.2}, "lowest_mixture_of_other_formulas": [{"formula": "Hf3O3N2", "space_group": "Cmc2_1", "share_of_atoms": 0.533, "formation_energy_eV_per_atom": -2.988, "structure_is_from": "our own calculations"}, {"formula": "Hf3N4", "space_group": "Pnma", "share_of_atoms": 0.467, "formation_energy_eV_per_atom": -1.873, "structure_is_from": "the Materials Project"}], "energy_above_that_mixture_meV_per_atom": -1}, "structure": {"cell": {"a": 8.69, "b": 8.697, "c": 8.712, "alpha": 109.47, "beta": 109.54, "gamma": 109.3}, "sites": [["Hf", "1a", 0, 0, 0], ["Hf", "1a", 0.0053, 0.5154, 0.4898], ["Hf", "1a", 0.0399, 0.7629, 0.2881], ["Hf", "1a", 0.2229, 0.968, 0.7476], ["Hf", "1a", 0.2573, 0.2168, 0.4667], ["Hf", "1a", 0.2637, 0.7302, 0.9616], ["Hf", "1a", 0.2888, 0.5428, 0.2419], ["Hf", "1a", 0.4771, 0.2588, 0.2201], ["Hf", "1a", 0.5122, 0.5205, 0.0138], ["Hf", "1a", 0.5198, 0.0278, 0.51], ["Hf", "1a", 0.5481, 0.7709, 0.7932], ["Hf", "1a", 0.7218, 0.4798, 0.7546], ["Hf", "1a", 0.7545, 0.7901, 0.5286], ["Hf", "1a", 0.7645, 0.3011, 0.0397], ["Hf", "1a", 0.7881, 0.0433, 0.2468], ["Hf", "1a", 0.9693, 0.2594, 0.718], ["O", "1a", 0.0232, 0.0614, 0.778], ["O", "1a", 0.0604, 0.2917, 0.5203], ["O", "1a", 0.2311, 0.2858, 0.238], ["O", "1a", 0.273, 0.7848, 0.2308], ["O", "1a", 0.4578, 0.4745, 0.7278], ["O", "1a", 0.472, 0.2397, 0.9532], ["O", "1a", 0.4908, 0.7723, 0.5317], ["O", "1a", 0.9712, 0.519, 0.7354], ["N", "1a", 0.0011, 0.9732, 0.2316], ["N", "1a", 0.0453, 0.5012, 0.2637], ["N", "1a", 0.2315, 0.4648, 0.9662], ["N", "1a", 0.2481, 0.9789, 0.0152], ["N", "1a", 0.2789, 0.7462, 0.7251], ["N", "1a", 0.2858, 0.0264, 0.5519], ["N", "1a", 0.5143, 0.252, 0.4678], ["N", "1a", 0.5418, 0.7829, 0.0446], ["N", "1a", 0.5498, 0.5427, 0.2739], ["N", "1a", 0.7357, 0.2738, 0.2744], ["N", "1a", 0.7386, 0.9996, 0.4579], ["N", "1a", 0.7506, 0.2414, 0.7737], ["N", "1a", 0.7674, 0.0448, 0.9832], ["N", "1a", 0.7775, 0.5592, 0.0344], ["N", "1a", 0.7797, 0.7372, 0.7596], ["N", "1a", 0.9633, 0.7416, 0.492]], "relaxed_in": "r²SCAN", "before_relaxation": {"source": "a calculated one from the Materials Project", "space_group": "P1", "cell": {"a": 8.661, "b": 8.664, "c": 8.681, "alpha": 109.47, "beta": 109.54, "gamma": 109.3}, "sites": [["Hf", "1a", 0, 0, 0], ["Hf", "1a", 0.0054, 0.5149, 0.4903], ["Hf", "1a", 0.0401, 0.7624, 0.2884], ["Hf", "1a", 0.2226, 0.9675, 0.7479], ["Hf", "1a", 0.2572, 0.2164, 0.4663], ["Hf", "1a", 0.2635, 0.7294, 0.9617], ["Hf", "1a", 0.2891, 0.5425, 0.2422], ["Hf", "1a", 0.477, 0.2585, 0.2201], ["Hf", "1a", 0.5119, 0.5195, 0.0133], ["Hf", "1a", 0.5193, 0.0269, 0.51], ["Hf", "1a", 0.548, 0.7701, 0.7933], ["Hf", "1a", 0.7217, 0.479, 0.7543], ["Hf", "1a", 0.7544, 0.7898, 0.5289], ["Hf", "1a", 0.7643, 0.3008, 0.0401], ["Hf", "1a", 0.7882, 0.043, 0.2469], ["Hf", "1a", 0.9688, 0.2587, 0.7176], ["O", "1a", 0.0225, 0.0606, 0.7775], ["O", "1a", 0.0601, 0.2907, 0.5199], ["O", "1a", 0.2317, 0.2857, 0.2385], ["O", "1a", 0.2731, 0.784, 0.2308], ["O", "1a", 0.4579, 0.4739, 0.7275], ["O", "1a", 0.4718, 0.239, 0.9534], ["O", "1a", 0.4909, 0.7714, 0.5318], ["O", "1a", 0.9711, 0.5182, 0.7355], ["N", "1a", 0.0013, 0.9726, 0.2314], ["N", "1a", 0.0456, 0.5009, 0.2641], ["N", "1a", 0.2314, 0.464, 0.9658], ["N", "1a", 0.2476, 0.9782, 0.0149], ["N", "1a", 0.2789, 0.7455, 0.7253], ["N", "1a", 0.2854, 0.0256, 0.5518], ["N", "1a", 0.5142, 0.2512, 0.4677], ["N", "1a", 0.5418, 0.7822, 0.0446], ["N", "1a", 0.5498, 0.5423, 0.2738], ["N", "1a", 0.7357, 0.2736, 0.2746], ["N", "1a", 0.7381, 0.9992, 0.4578], ["N", "1a", 0.7502, 0.2407, 0.7738], ["N", "1a", 0.7675, 0.0446, 0.9836], ["N", "1a", 0.7774, 0.5586, 0.0345], ["N", "1a", 0.7799, 0.7368, 0.7599], ["N", "1a", 0.9632, 0.7409, 0.4923]]}}, "notes_on_the_results": {"notes": ["Through its 1 to 3 O and 3 to 5 N, each Hf shares edges with 6 Hf, and corners with 6 Hf (Hf–N/O–Hf 122 to 130°).", "No moments survive from a start with parallel spins.", "The band gap is indirect, from a point near k = (0.43, 0.26, −0.27) to Γ. The least direct gap lies at Γ. Here k is in the reciprocal axes of the conventional cell."]}, "run_times": {"relaxation_and_ground_state": ["The learned potential PET-MAD, first guess at the structure, which DFT may not use (40 atoms): 14 s on 4 vCPUs (Intel Xeon).", "r²SCAN single point, 3 runs (40 atoms): from 17 s (18 k-points) to 71 s (96 k-points) on 16 vCPUs (AMD EPYC), summing to 2.1 min.", "r²SCAN relaxation (40 atoms, 3×3×3 k-mesh, 6 steps): 53 s on 16 vCPUs (AMD EPYC).", "r²SCAN single point with band energies, 2 runs (40 atoms, 3×3×3 k-mesh): 44 s (bands at 25 k-points) and 1.8 min (bands at 127 k-points) on 16 vCPUs (AMD EPYC).", "r²SCAN+SOC single point with band energies (40 atoms, 18 k-points, bands at 13 k-points): 1.9 min on 16 vCPUs (AMD EPYC).", "Together these used 2.0 vCPU-hours."]}}